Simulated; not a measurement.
{"formula": "Ba4InTaO8", "space_group": "Cmmm", "property": "band gap", "method": {"name": "HSE06, without phonons or spin–orbit coupling, but for the values that name the coupling", "program": "dft"}, "notes": ["The change that spin–orbit coupling makes to the gap is from HSE06 made self-consistent with it.", "Coordinates of k are in the reciprocal axes of the conventional cell."], "structure": {"cell": {"a": 5.885, "b": 13.358, "c": 5.899}, "sites": [["Ba", "4i", 0, 0.3533, 0], ["Ba", "4j", 0, 0.1458, 0.5], ["In", "2a", 0, 0, 0], ["Ta", "2c", 0.5, 0, 0.5], ["O", "4i", 0, 0.1609, 0], ["O", "4j", 0, 0.3485, 0.5], ["O", "8o", 0.2612, 0, 0.2639]], "relaxed_in": "r²SCAN", "starting_structure": "a calculated one, made by putting other elements into a structure from the Materials Project or the Crystallography Open Database and relaxing it with the learned potential PET-OMat"}, "values": {"band_gap_eV": 4.87, "gap_type": "indirect", "valence_top_at": "zone-boundary point k = (0, 1, 0.5)", "conduction_bottom_at": "zone-boundary point k = (0, 1, 0)", "least_direct_gap_eV": 4.99, "least_direct_gap_at": "zone-boundary point k = (0, 1, 0)", "band_gap_with_spin_orbit_eV": 4.86, "least_direct_gap_with_spin_orbit_eV": 4.99}, "ground_state": {"method": "r²SCAN", "program": "dft", "energy_above_hull_meV_per_atom": 0, "band_gap_eV": 3.9, "band_gap_with_spin_orbit_eV": 3.9, "magnetic_order": "none"}, "notes_on_the_results": {"on_the_method": {"known_error": "In our tests on 35 oxides of early transition metals to which it gave over 4 eV, HSE06's gap was always wider than the measured one, mostly an edge of absorption, by 1.0 eV on average."}}, "run_times": {"this_property": ["HSE06 single point with band energies, 2 runs (14 atoms): 14 s (3×3×3 k-mesh, bands at 2 k-points) and 20 s (36 k-points, bands at 5 k-points) on 16 vCPUs (AMD EPYC).", "HSE06+SOC single point with band energies (14 atoms, 3×3×3 k-mesh, bands at 2 k-points): 96 s on 16 vCPUs (AMD EPYC).", "Together these used 35 vCPU-minutes."]}}